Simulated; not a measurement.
{"formula": "La2CoAlO6", "space_group": "R-3", "property": "band gap under pressure", "method": {"name": "r²SCAN+U (U = 2.3 eV on Co), from cells of slightly less and more volume with the shape and atoms relaxed, at 0 K", "program": "dft", "known_error": "In our tests of r²SCAN on nine mostly stiff crystals without moments, the gap's dE/d ln V was on average 1.0 eV from the measured one and its dE/dP 7 meV per GPa, though a soft crystal's error per GPa can be many times that."}, "notes": ["The remaining notes are on the crystal's structure and ground state.", "In a compound of low-spin Fe, Co or Ni without moments, the gap in r²SCAN+U can be too wide as well as too narrow."], "caution": "Some of these results are doubtful; see the notes after them.", "structure": {"cell": {"a": 5.379, "c": 13.082}, "sites": [["La", "6c", 0, 0, 0.2498], ["Co", "3a", 0, 0, 0], ["Al", "3b", 0, 0, 0.5], ["O", "18f", 0.002, 0.4641, 0.2495]], "relaxed_in": "r²SCAN+U (U = 2.3 eV on Co)", "starting_structure": "a calculated one from the Alexandria database"}, "values": {"gap_slope_with_pressure_meV_per_GPa": null, "gap_slope_with_log_volume_eV": null, "least_direct_gap_slope_with_log_volume_eV": null, "hydrostatic_bulk_modulus_GPa": null}, "ground_state": {"method": "r²SCAN+U", "program": "dft", "energy_above_hull_meV_per_atom": 0, "band_gap_eV": 2.67, "magnetic_order": "none"}, "notes_on_the_results": {"notes": ["Under pressure the cell shears or folds, by up to 9.7%, so no slope is given.", "Its elastic constants didn't settle whether the structure is mechanically stable, and these results are for it with its symmetry kept.", "The remaining notes are on the crystal's structure and ground state.", "In its magnetic order, a distortion shifts atoms by up to 0.02 Å, which is averaged out in the structure that is given."]}, "run_times": {"this_property": ["r²SCAN+U relaxation in a fixed cell, 9 runs (10 atoms, 7×7×7 k-mesh): from 23 s (4 steps) to 58 s (8 steps) on 16 vCPUs (AMD EPYC), summing to 5.3 min."]}}